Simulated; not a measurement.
{"formula": "CuAlO2", "space_group": "R-3m", "property": "relaxed structure and ground state", "method": {"name": "BLYP", "program": "dft", "in_general": "The crystal is relaxed with density functional theory in a plane-wave PAW code, using BLYP, a GGA functional, with spin. DFT starts from a learned potential's guess (PET-MAD or PET-OMat) where that lies near the starting structure, and from the starting structure too where the guess goes far. A few collinear magnetic orders are tried wherever a moment survives, and the relaxation keeps the starting symmetry unless such an order lowers it. All this is at 0 K, for perfectly ordered crystals, without zero-point energy, spin–orbit coupling, a Hubbard U or long-range dispersion forces."}, "structure": {"cell": {"a": 2.912, "c": 17.208}, "sites": [["Cu", "3a", 0, 0, 0], ["Al", "3b", 0, 0, 0.5], ["O", "6c", 0, 0, 0.1104]], "relaxed_in": "BLYP", "starting_structure": "a calculated one from the Materials Project", "before_relaxation": {"space_group": "R-3m", "cell": {"a": 2.842, "c": 16.943}, "sites": [["Cu", "3a", 0, 0, 0], ["Al", "3b", 0, 0, 0.5], ["O", "6c", 0, 0, 0.1099]]}}, "values": {"volume_Å3_per_atom": 10.53, "density_g_per_cm3": 4.83, "formation_energy_eV_per_atom": -2.227, "band_gap_eV": 1.82, "least_direct_gap_eV": 2.77, "magnetic_order": "none"}, "notes_on_the_results": {"notes": ["Relaxed CuAlO₂: space group R-3m, 4 atoms in the primitive cell, 10.53 Å³ per atom, 4.83 g/cm³", "Neighbours: Cu has 2 O at 1.90 Å (180° apart) and 6 Cu at 2.91 Å. Al has 6 O at 1.94 Å [AlO₆ octahedron, angles 83 to 97°]. O has 1 Cu at 1.90 Å and 3 Al at 1.94 Å. The shortest Al–Al distance is 2.91 Å and Cu–Al 3.32 Å.", "Formation energy: −2.227 eV per atom, from fcc Cu (space group Fm-3m), fcc Al (space group Fm-3m) and O₂ molecules.", "Magnetism: no moments survive from a start with parallel spins.", "Band gap (BLYP): 1.82 eV, indirect, from a point near k = (0.14, 0.43, 1) to Γ. The least direct gap is 2.77 eV, at Γ. Here k is in the reciprocal axes of the conventional cell."]}, "run_times": {"this_calculation": ["BLYP single point, 2 runs (4 atoms): 4 s (256 k-points, spin-polarised) and 5 s (1,323 k-points) on 4 vCPUs (Intel Xeon).", "BLYP relaxation (4 atoms, 256 k-points, 6 steps): 7 s on 4 vCPUs (Intel Xeon).", "BLYP single point with band energies, 3 runs (4 atoms, 256 k-points): from 3 s (bands at 155 k-points) to 5 s (bands at 34 k-points) on 4 vCPUs, summing to 11 s.", "Together these used 1.8 vCPU-minutes."]}}